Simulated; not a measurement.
{"formula": "BaLa(BO3)2", "space_group": "R-3", "property": "magnetic ground state among collinear orders", "method": {"name": "r²SCAN", "program": "dft", "known_error": "On oxides and halides that come out as metals without a U in our tests, it told rightly whether a magnet has a net moment or is an antiferromagnet in 25 of 44, and gave moments to 32 of 38 that have no magnetic order. Its competing phases and elements may have used any of our builds. Put on one zero, their energies agreed within 0.13 meV per atom in nine of ten, but about one magnetic run in fifty ended in another state."}, "notes": ["The moments are spins alone, and a site's is that within a sphere whose radius is about 0.4 of its atom's shortest bond.", "r²SCAN can give a metal moments that are too large, or that the real one lacks, and can choose the wrong order."], "caution": "Some of these results are doubtful; see the notes after them.", "values": {"magnetic_order": "ferromagnetic", "kind_of_order_is_decided_in_this_method": false, "net_moment_μB_per_formula_unit": 1.0, "magnetisation_T": 0.074, "site_moments_μB": {"O": 0.11}, "spin_polarisation_at_fermi_level_percent": -100, "whole_band_gap_of_the_insulating_spin_eV": 5.59, "list_of_orders": [{"order": "parallel spins", "energy_meV_per_magnetic_atom": 0}, {"order": "no moments", "energy_meV_per_magnetic_atom": 23}]}, "structure": {"cell": {"a": 5.339, "c": 19.024}, "sites": [["Ba", "3a", 0, 0, 0], ["La", "3b", 0, 0, 0.5], ["B", "6c", 0, 0, 0.2446], ["O", "18f", 0.0327, 0.2712, 0.2449]], "relaxed_in": "r²SCAN", "starting_structure": "a calculated one from the Alexandria database"}, "ground_state": {"method": "r²SCAN", "program": "dft", "energy_above_hull_meV_per_atom": 126}, "notes_on_the_results": {"notes": ["By their coarse meshes of k-points, the list's energies can be several meV off.", "The polarisation is averaged over about 0.1 eV, and is negative since it favours the minority spin.", "The magnetic order is undecided, since a rougher run with opposed spins, which are slight within the atomic spheres, ended near or below parallel spins and wasn't followed up. The values are for the lowest of the other states.", "No state is clearly lower than this one, of those found from seven collinear starts. The list's distances and energies, per O, are from rougher runs with fewer k-points, on the structure relaxed from parallel spins. With the full k-points, and relaxed only where that promised a gain, the best other state lies 23 meV per O higher. One rougher run, whose opposed spins are slight within the atomic spheres, ended 1.7 meV per O above parallel spins, and isn't counted among the other states. So parallel spins may lead by less or not at all.", "It is a half-metal, with its gap in the majority spin. The crystal's carriers and moments are those of holes in its anions' p bands. A functional without exact exchange spreads such holes too far, and so can a hybrid on the same symmetric structure. A real crystal would probably trap them, on single anions or in bonds between two, and not be a magnetic metal."]}}